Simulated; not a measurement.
{"material": "amorphous Si₆₅Ge₃₅ oxide", "family": "silicate glasses and oxynitrides", "design": {"base": "Si", "second": "Ge", "second_percent": 35, "third": null, "third_percent": 0, "fourth": null, "fourth_percent": 0, "nitrogen": 0}, "nominal_atomic_percent": {"Ge": 11.67, "O": 66.67, "Si": 21.67}, "method": "One cell of this glass, which learned potentials quenched from the melt and DFT then relaxed. One cell's values scatter about the glass's. Springs kept the hot anions from pairing. So fast a quench leaves more disorder than a real glass has, and the composition may really crystallise or unmix. VASP then calculated the cells in r²SCAN+rVV10 at one k-point, without spin. A learned potential proposes how the ions follow a strain or a field, and directions in which it slides are pinned. That can leave one cell's modulus a fifth too high. The moduli are Voigt's averages, an upper bound. Neighbours are counted within 1.32 times the cation's usual distance to its three nearest anions, and their means are over the cations. The mean bond length averages each kind of bond's median. The formation energy is from the elements' crystals and molecules, with no correction. The electrons' responses are plain r²SCAN's. The spectrum is of independent electrons on a finer mesh, with the empty bands raised by HSE06's shift. Tauc's line is fitted where α is 30,000 to 200,000 per cm, and no gap is given where it ends well below the cells' lowest transitions. The index is at 633 nm, from ε∞ in a finite field, with that spectrum's dispersion.", "check_against_measurements": {"summary": "Against measurements on dense films and bulk glasses of oxides and oxynitrides, this method's mean error, and its root-mean-square error in a change, were: density 1% low and 5% (45 cases); Young's modulus 18% low and 21% (29 cases); index 1% high and 3% (34 cases); dielectric constant κ 3% low and 37% (76 cases); Tauc gap 13% low and 23% (31 cases, and 1 with no value). Over amorphous materials of all sorts, they were 1% high and 2% for 50 bond lengths, and 1% high and 13% for 53 coordination numbers. No formation energy or thermal conductivity was compared.", "properties": {"density": {"bar": "met", "least_change_taken_as_resolved": "12%"}, "Young's modulus": {"bar": "missed, with an error in a change of 21% (23% among films), against a bar of 11% and 64% for predicting no change", "least_change_taken_as_resolved": "26%"}, "refractive index": {"bar": "missed, with an error in a change of 4.1% among films, against a bar of 3.5% and 19% for predicting no change", "least_change_taken_as_resolved": "7%"}, "dielectric constant κ": {"bar": "missed, with an error in a change of 37% (45% among films), against a bar of 15% and 90% for predicting no change", "least_change_taken_as_resolved": "57%"}, "Tauc gap": {"bar": "missed, with an error in a change of 23%, against a bar of 9% and 39% for predicting no change", "least_change_taken_as_resolved": "26%"}, "mean bond length": {"bar": "missed, with an error in a change of 2.7% among films, against a bar of 2% and 22% for predicting no change", "least_change_taken_as_resolved": "4%"}, "mean coordination number": {"bar": "missed, with an error in a change of 13% (15% among films), against a bar of 10% and 69% for predicting no change", "least_change_taken_as_resolved": "17%"}}}, "atoms_in_the_cell": {"Ge": 12, "O": 68, "Si": 22}, "density_g_per_cm3": 2.716, "youngs_modulus_gpa": 63.489, "mean_coordination": 4.0, "mean_bond_length_angstrom": 1.667, "formation_energy_ev_per_atom": -2.538, "bulk_modulus_gpa": 37.48, "shear_modulus_gpa": 26.07, "failures": [], "structure_from_the_learned_potential": {"cubic_cell_side_angstrom": 11.699, "positions_angstrom": {"Ge": [[3.902, 4.625, 0.581], [8.87, 1.376, 9.087], [2.007, 3.419, 2.535], [0.266, 9.319, 7.738], [1.655, 0.865, 4.535], [1.58, 6.406, 10.831], [3.904, 0.053, 0.182], [10.209, 4.859, 5.159], [0.728, 2.955, 6.428], [8.74, 10.874, 1.657], [5.655, 6.58, 2.207], [10.327, 6.98, 11.698]], "O": [[8.41, 1.075, 10.73], [4.785, 10.388, 0.778], [3.249, 10.672, 8.313], [4.128, 9.472, 6.284], [9.063, 7.863, 7.257], [1.185, 10.166, 1.13], [9.58, 5.116, 3.562], [9.183, 10.231, 0.095], [1.808, 8.068, 11.323], [0.058, 0.776, 0.815], [4.22, 8.105, 8.56], [5.586, 8.279, 2.005], [5.219, 5.755, 0.734], [9.028, 4.065, 6.184], [6.185, 3.006, 9.439], [8.95, 3.059, 8.693], [1.452, 0.886, 8.905], [11.575, 7.625, 8.042], [6.879, 8.979, 11.502], [0.626, 3.2, 1.49], [9.4, 9.225, 4.993], [9.195, 7.832, 10.665], [7.139, 10.326, 2.076], [8.149, 9.889, 9.391], [0.874, 10.023, 9.207], [0.586, 1.31, 5.846], [3.658, 4.642, 4.966], [2.119, 6.949, 4.657], [9.973, 10.298, 2.736], [2.744, 0.622, 1.401], [8.52, 0.905, 1.657], [1.799, 7.849, 2.205], [7.036, 2.778, 0.291], [9.787, 5.536, 8.24], [2.425, 6.273, 9.345], [5.759, 10.256, 8.337], [11.203, 8.165, 0.943], [5.138, 1.079, 11.182], [4.309, 6.337, 3.253], [9.284, 7.716, 2.953], [11.548, 6.063, 10.818], [10.691, 6.369, 5.889], [2.719, 11.186, 10.753], [11.673, 8.546, 3.908], [7.641, 0.523, 8.214], [9.869, 2.747, 0.507], [2.317, 3.498, 6.867], [9.379, 5.952, 1.053], [1.859, 5.05, 3.089], [11.662, 3.896, 5.161], [10.524, 0.825, 9.008], [1.45, 9.521, 6.477], [7.239, 6.035, 2.714], [4.89, 3.774, 7.242], [5.028, 5.577, 9.148], [2.86, 11.621, 5.37], [7.226, 4.857, 7.938], [11.688, 2.956, 8.002], [4.472, 3.561, 11.067], [3.488, 5.977, 7.093], [3.62, 3.457, 1.849], [7.83, 10.105, 6.79], [0.888, 0.047, 3.209], [0.213, 2.533, 10.586], [2.499, 9.428, 4.138], [2.231, 2.378, 3.911], [2.329, 5.276, 0.227], [10.484, 10.082, 7.227]], "Si": [[5.747, 2.584, 10.959], [1.548, 8.181, 3.767], [2.747, 10.017, 5.618], [5.814, 4.29, 8.481], [8.752, 4.358, 7.769], [2.068, 11.134, 9.296], [10.297, 6.829, 7.406], [9.204, 9.321, 6.561], [0.127, 1.801, 9.136], [7.314, 10.629, 8.22], [3.822, 6.529, 8.571], [3.009, 5.754, 3.995], [6.096, 9.517, 1.133], [11.455, 2.336, 0.435], [4.368, 9.584, 7.891], [1.074, 8.587, 0.965], [8.857, 6.205, 2.584], [8.453, 1.933, 0.399], [1.229, 11.682, 1.624], [3.582, 4.444, 6.552], [8.349, 9.22, 10.84], [10.127, 8.928, 3.608]]}}, "structure_relaxed_by_dft": {"cubic_cell_side_angstrom": 11.636, "positions_angstrom": {"Ge": [[3.84, 4.574, 0.555], [8.819, 1.383, 9.081], [1.988, 3.383, 2.55], [0.27, 9.3, 7.686], [1.608, 0.84, 4.531], [1.541, 6.346, 10.73], [3.863, 0.065, 0.222], [10.192, 4.839, 5.144], [0.736, 2.94, 6.41], [8.71, 10.836, 1.646], [5.629, 6.507, 2.174], [10.248, 6.914, 11.6]], "O": [[8.295, 1.073, 10.704], [4.713, 10.324, 0.828], [3.231, 10.631, 8.261], [4.14, 9.419, 6.245], [9.017, 7.854, 7.247], [1.166, 10.1, 1.115], [9.548, 5.078, 3.55], [9.163, 10.189, 0.087], [1.8, 8.011, 11.214], [11.635, 0.761, 0.809], [4.178, 8.063, 8.525], [5.599, 8.204, 1.967], [5.171, 5.694, 0.699], [9.053, 4.011, 6.193], [6.182, 2.991, 9.414], [8.928, 3.074, 8.736], [1.464, 0.937, 8.84], [11.53, 7.612, 8.033], [6.825, 9.003, 11.395], [0.581, 3.167, 1.543], [9.309, 9.118, 4.932], [9.118, 7.79, 10.586], [7.107, 10.286, 2.056], [8.159, 9.887, 9.31], [0.846, 10.026, 9.157], [0.533, 1.292, 5.838], [3.64, 4.571, 4.925], [2.117, 6.912, 4.649], [9.947, 10.241, 2.709], [2.679, 0.644, 1.416], [8.484, 0.929, 1.683], [1.808, 7.788, 2.169], [6.961, 2.802, 0.339], [9.758, 5.53, 8.238], [2.406, 6.185, 9.259], [5.739, 10.205, 8.316], [11.145, 8.081, 0.911], [5.136, 1.045, 11.156], [4.299, 6.304, 3.248], [9.233, 7.658, 2.869], [11.451, 5.999, 10.69], [10.64, 6.36, 5.877], [2.697, 11.158, 10.703], [11.615, 8.483, 3.877], [7.599, 0.566, 8.157], [9.791, 2.766, 0.484], [2.339, 3.433, 6.864], [9.322, 5.859, 1.011], [1.841, 5.028, 3.071], [0.029, 3.906, 5.127], [10.479, 0.838, 9.023], [1.468, 9.443, 6.432], [7.204, 5.944, 2.685], [4.903, 3.722, 7.202], [5.019, 5.542, 9.107], [2.843, 11.567, 5.357], [7.215, 4.837, 7.885], [11.61, 2.989, 7.975], [4.379, 3.487, 10.978], [3.511, 5.927, 7.03], [3.598, 3.421, 1.85], [7.782, 10.091, 6.72], [0.823, 0.032, 3.209], [0.249, 2.56, 10.56], [2.507, 9.383, 4.087], [2.217, 2.349, 3.929], [2.265, 5.226, 0.219], [10.446, 10.066, 7.114]], "Si": [[5.703, 2.564, 10.917], [1.554, 8.129, 3.731], [2.76, 9.958, 5.573], [5.812, 4.26, 8.44], [8.746, 4.339, 7.765], [2.057, 11.117, 9.242], [10.253, 6.818, 7.397], [9.148, 9.289, 6.497], [0.135, 1.835, 9.11], [7.282, 10.608, 8.158], [3.811, 6.48, 8.515], [2.997, 5.713, 3.981], [6.058, 9.477, 1.122], [11.37, 2.334, 0.448], [4.351, 9.537, 7.856], [1.073, 8.522, 0.929], [8.817, 6.133, 2.543], [8.375, 1.953, 0.426], [1.172, 11.611, 1.622], [3.592, 4.383, 6.512], [8.313, 9.202, 10.758], [10.072, 8.857, 3.559]]}}, "run_times": ["melt and quench on the learned potential PET-MAD-S 1.6, 6 runs (99 to 102 atoms): 3,824 to 5,424 s each on 4 vCPUs (Intel Xeon).", "r²SCAN+rVV10 relaxation in VASP, 6 runs (99 to 102 atoms): 489 to 1,653 s each on 16 vCPUs (AMD EPYC, Intel Xeon).", "r²SCAN response to a field in VASP, 4 runs (99 to 102 atoms): 1,089 to 2,707 s each on 16 vCPUs (AMD EPYC, Intel Xeon).", "r²SCAN+rVV10 force constants in VASP, 4 runs (99 to 102 atoms): 758 to 1,181 s each on 16 vCPUs (AMD EPYC, Intel Xeon).", "r²SCAN+rVV10 elastic constants in VASP, 6 runs (99 to 102 atoms): 1,521 to 2,705 s each on 16 vCPUs (AMD EPYC, Intel Xeon).", "HSE06 levels in VASP, 4 runs (99 to 102 atoms): 212 to 303 s each on 16 vCPUs (AMD EPYC, Intel Xeon).", "r²SCAN optical spectrum in VASP, 4 runs (99 to 102 atoms): 696 to 1,074 s each on 16 vCPUs (AMD EPYC, Intel Xeon).", "r²SCAN response to a field in VASP (again, by damped steps, as the Born charges had missed their sum rule), 2 runs (99 to 102 atoms): 1,518 to 3,110 s each on 16 vCPUs (AMD EPYC, Intel Xeon)."]}